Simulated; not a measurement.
{"formula": "Zr3TiFe8", "space_group": "R3m", "property": "band gap", "method": {"name": "HSE06, without phonons or spin–orbit coupling", "program": "dft", "known_error": "In our tests HSE06 closed several narrow gaps, of up to 0.3 eV, and an optical one of 0.75 eV. A zero can also be false where the real crystal has a lower symmetry."}, "notes": ["The remaining notes are on the crystal's structure and ground state.", "r²SCAN puts the magnetic metals Cr, Fe and Co too low in energy beside many of their compounds, so one that has been made can seem unstable, most of all where that element is among its competing phases.", "r²SCAN can give a metal moments that are too large, or that the real one lacks, and can choose the wrong order."], "values": {"band_gap_eV": 0.0}, "structure": {"cell": {"a": 4.975, "c": 24.377}, "sites": [["Zr", "3a", 0, 0, 0], ["Zr", "3a", 0, 0, 0.1263], ["Zr", "3a", 0, 0, 0.5036], ["Ti", "3a", 0, 0, 0.6271], ["Fe", "3a", 0, 0, 0.3139], ["Fe", "3a", 0, 0, 0.8142], ["Fe", "9b", 0.167, 0.833, 0.3966], ["Fe", "9b", 0.1668, 0.8332, 0.8983]], "relaxed_in": "r²SCAN", "starting_structure": "a calculated one from the Materials Project"}, "ground_state": {"method": "r²SCAN", "program": "dft", "energy_above_hull_meV_per_atom": 2, "band_gap_eV": 0.0, "magnetic_order": "ferrimagnetic"}, "notes_on_the_results": {"notes": ["Neither spin has a gap at the Fermi level in HSE06."]}, "run_times": {"this_property": ["HSE06 single point with band energies (12 atoms, 108 k-points, bands at 6 k-points, spin-polarised): 2.8 min on 16 vCPUs (AMD EPYC).", "HSE06 single point (12 atoms, 108 k-points, spin-polarised): 69 s on 16 vCPUs (AMD EPYC).", "Together these used 62 vCPU-minutes."]}}